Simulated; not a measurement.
{"formula": "Ti2V2C3", "space_group": "C2/m", "property": "vacancy", "of": {"defect": "C vacancy", "site": ["C", "2a", 0, 0, 0], "charge": 0}, "method": {"name": "r²SCAN supercell, relaxed in a fixed cell", "program": "dft", "known_error": "In 25 pure metals the vacancy's energy was 0.3 eV from the measured one on average and up to 1.1 eV off; no alloy or metallic compound was checked, and of magnetic compounds only two oxides, whose O vacancies were 0.3 and 0.9 eV too high."}, "notes": ["It is in a supercell of 70 atoms that repeats every 9.8 Å.", "In the compound the chemical potential of C is at most its element's, and wherever it is lower, the vacancy costs less by as much.", "An element's sites are numbered in the order in which the structure lists them."], "structure": {"cell": {"a": 10.065, "b": 3.021, "c": 5.115, "beta": 104.05}, "sites": [["Ti", "4i", 0.3807, 0, 0.1331], ["V", "4i", 0.1425, 0, 0.3521], ["C", "2a", 0, 0, 0], ["C", "4i", 0.2478, 0, 0.7437]], "relaxed_in": "r²SCAN", "starting_structure": "a calculated one from the Alexandria database"}, "values": {"formation_energy_with_its_atom_put_in_its_element_eV": 2.08, "the_same_with_no_atom_moved_eV": 2.33, "element_as": "graphite (space group P6_3/mmc)", "change_of_net_moment_muB": 0.0}, "ground_state": {"method": "r²SCAN", "program": "dft", "energy_above_hull_meV_per_atom": 0, "magnetic_order": "none"}, "notes_on_the_results": {"notes": ["Of the sites that DFT relaxed, the cheapest is C1.", "Relaxing moves the nearest atoms: 2 V by 0.03 Å outwards; 4 Ti by 0.07 Å outwards.", "A learned potential (PET-OMat) gave DFT its first guesses, and found no other low minimum by pushing the atoms around this vacancy. Also relaxed: C2, 0.32 eV higher (its largest move is Ti's 0.13 Å). That comparison is only on the relaxation's coarser k-points."]}, "run_times": {"this_property": ["The learned potential PET-OMat, relaxations of a supercell with a vacancy (69 atoms, 2 defect positions): 25 s on 16 vCPUs (AMD EPYC).", "r²SCAN relaxation in a fixed cell, 2 runs (69 atoms, 3×3×3 k-mesh): 4 s (4 steps) and 5 s (5 steps) on one H100 GPU.", "r²SCAN relaxation in a fixed cell (70 atoms, 3×3×3 k-mesh, 4 steps): 18 s on 16 vCPUs (AMD EPYC).", "r²SCAN single point, 3 runs (69 atoms, 3×3×3 k-mesh, spin-polarised): 40 s to 3.5 min each on 16 vCPUs (AMD EPYC), summing to 4.9 min.", "r²SCAN single point, 5 runs: from 5 s (7 atoms, 270 k-points) to 10 min (69 atoms, 3×3×3 k-mesh, spin-polarised) on 4 vCPUs, summing to 15 min.", "r²SCAN single point (69 atoms, 192 k-points): 5 s on one H100 GPU.", "Together these used 2.5 vCPU-hours and 14 s of an H100.", "Its runs, timed or not, include those on the perfect crystal, but not any shared ones behind its element's energy."]}}